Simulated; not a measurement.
{"formula": "C5H9CdClN2S3", "space_group": "P-1", "property": "orbital make-up of the electronic states", "method": {"name": "r²SCAN+rVV10, with Löwdin's projections of the states", "program": "our DFT code", "known_error": "In our tests on 61 crystals, our DFT code and VASP agreed within 0.05 eV on a centre and 1 point on a share nine times in ten, but another choice of orbitals often changes a share by 10 to 60% of itself, and typically moves a centre by 0.1 eV, or by 0.3 for an early metal's d and 0.7 for a metal's p."}, "notes": ["Our DFT code projects the states on free atoms' orbitals, made orthogonal by Löwdin's method, and our own script averages over energy, so counts and shares are approximate.", "A shell's centre is the mean energy of the middle 80% of its filled states, over all its element's atoms, and its marks are the means around their 10% and 90% points. Its count includes its share of the bonds, so a formally empty shell has one too.", "What a shell has below the lowest energy that is counted, as in the 2s bands of N, O and F, is left out, so its count can be short.", "In our tests against measurement (in arXiv:1505.05245 and arXiv:2007.11150), r²SCAN put the d states of Zn and Cd 1.6 to 3.2 eV too high.", "Energies are from the valence-band top, and states are counted down to −12 eV, or −17 for Cd 4d. A shell may have gaps between its marks, so its centre is a mean and needn't be a level. Weight in a distant band can pull a mark far out, and the centre too.", "The shares of the highest filled and the lowest empty state are means over any states that are degenerate with them. Those within 0.3 eV can differ, since a flatter band nearby can outweigh that state.", "The remaining notes are on the crystal's structure and ground state.", "The gap in r²SCAN+rVV10 is typically 20 to 30% too narrow, by our tests."], "caution": "Some of these results are doubtful; see the notes after them.", "structure": {"cell": {"a": 7.897, "b": 8.653, "c": 8.982, "alpha": 107.05, "beta": 106.66, "gamma": 95.46}, "sites": [["N", "2i", 0.0865, 0.4947, 0.3494], ["N", "2i", 0.301, 0.8607, 0.3948], ["H", "2i", 0.0351, 0.7001, 0.0993], ["H", "2i", 0.0066, 0.2213, 0.5969], ["H", "2i", 0.0672, 0.1268, 0.9191], ["H", "2i", 0.1215, 0.062, 0.6414], ["H", "2i", 0.1521, 0.3244, 0.0806], ["H", "2i", 0.2237, 0.2134, 0.5746], ["H", "2i", 0.3792, 0.1011, 0.9008], ["H", "2i", 0.5017, 0.2989, 0.0459], ["H", "2i", 0.5108, 0.2378, 0.8404], ["Cd", "2i", 0.3543, 0.6693, 0.522], ["C", "2i", 0.0253, 0.6223, 0.6885], ["C", "2i", 0.0902, 0.2602, 0.9484], ["C", "2i", 0.1366, 0.1891, 0.6431], ["C", "2i", 0.3179, 0.9674, 0.3412], ["C", "2i", 0.4278, 0.2289, 0.9169], ["S", "2i", 0.1835, 0.7846, 0.7473], ["S", "2i", 0.2406, 0.323, 0.8517], ["S", "2i", 0.3327, 0.1139, 0.263], ["Cl", "2i", 0.4953, 0.4811, 0.6899]], "relaxed_in": "r²SCAN+rVV10", "starting_structure": "a measured one from the Crystallography Open Database"}, "values": {"filled_shells": {"N 2p": {"electrons_per_atom": 3.8, "centre_eV": -3.21, "lower_mark_eV": -6.3, "upper_mark_eV": -0.3}, "H 1s": {"electrons_per_atom": 0.6, "centre_eV": -5.52, "lower_mark_eV": -8.7, "upper_mark_eV": -3.6}, "Cd 4d": {"electrons_per_atom": 10.0, "centre_eV": -7.01, "lower_mark_eV": -7.6, "upper_mark_eV": -5.6}, "C 2p": {"electrons_per_atom": 2.8, "centre_eV": -4.94, "lower_mark_eV": -6.9, "upper_mark_eV": -3.2}, "S 3p": {"electrons_per_atom": 3.9, "centre_eV": -2.61, "lower_mark_eV": -6.5, "upper_mark_eV": -0.2}, "Cl 3p": {"electrons_per_atom": 5.7, "centre_eV": -1.8, "lower_mark_eV": -3.7, "upper_mark_eV": -0.9}}, "shares_within_0.3_eV_of_the_valence_band_top_percent": {"S 3p": 69, "N 2p": 23, "Cl 3p": 4, "Cd 4d": 1, "C 2p": 1, "the rest": 1}, "shares_within_0.3_eV_of_the_conduction_band_bottom_percent": {"C 2p": 20, "N 2p": 16, "Cl 3p": 5, "S 3p": 4, "H 1s": 2, "the rest": 54}, "shares_of_the_highest_filled_state_percent": {"S 3p": 73, "N 2p": 21, "Cd 4d": 2, "Cl 3p": 1, "C 2p": 1, "the rest": 1}, "shares_of_the_lowest_empty_state_percent": {"C 2p": 16, "N 2p": 13, "Cl 3p": 5, "S 3p": 3, "H 1s": 2, "the rest": 61}}, "ground_state": {"method": "r²SCAN+rVV10", "program": "our DFT code", "energy_above_hull_meV_per_atom": 226, "magnetic_order": "none"}, "notes_on_the_results": {"notes": ["The rest of the states lies in shells that aren't named, such as most elements' outer s, or in no orbital, as between the atoms. At the conduction-band bottom it is so large that the named shells are a poor description. Most metals' empty p shells aren't projected on, so their neighbours' counts and shares take in part of that weight.", "The remaining notes are on the crystal's structure and ground state.", "Its volume ends 6% smaller than in the measured structure from which it began. The calculation leaves out thermal and zero-point expansion."]}, "run_times": {"this_property": ["Our DFT code, r²SCAN+rVV10 single point with density of states (42 atoms, 36 k-points, 392-point k-mesh for the density of states): 1.7 min on 16 vCPUs (AMD EPYC)."]}}